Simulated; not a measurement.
{"formula": "VRuIr2", "space_group": "P4/mmm", "property": "relaxed structure and formation energy", "method": {"name": "r²SCAN", "program": "dft", "known_error": "On alloys and other crystals with few anions or none in our tests, it missed measured formation enthalpies by 0.05 eV per atom and volumes by 1.5% on average. Its competing phases and elements may have used any of our builds. Put on one zero, their energies agreed within 0.13 meV per atom in nine of ten, but about one magnetic run in fifty ended in another state."}, "notes": ["A learned potential took the relaxation's first steps, and DFT finished it. No distortion of lower symmetry was looked for, except any that an order of spins or orbitals brings, so the crystal may be unstable against one.", "The values with spin–orbit coupling rest on a further run, with no atom moved. All the others leave it out.", "The hull is built from a list of measured and predicted phases of these elements, in the same method. Most of those were relaxed by a learned potential and then loosely by DFT, which in a few left the potential's cell as it was.", "In our tests the cohesive energies of 22 transition metals missed by 0.4 eV per atom on average, and a compound carries its elements' errors in proportion.", "The states at the Fermi level are averaged over about 0.1 eV.", "The formation energy is relative to bcc V, hcp Ru and fcc Ir."], "structure": {"cell": {"a": 3.798, "c": 3.795}, "sites": [["V", "1a", 0, 0, 0], ["Ru", "1c", 0.5, 0.5, 0], ["Ir", "2e", 0, 0.5, 0.5]], "relaxed_in": "r²SCAN", "before_relaxation": {"source": "a calculated one from the Alexandria database", "space_group": "P4/mmm", "cell": {"a": 3.82, "c": 3.841}, "sites": [["V", "1a", 0, 0, 0], ["Ru", "1c", 0.5, 0.5, 0], ["Ir", "2e", 0, 0.5, 0.5]]}}, "values": {"formation_energy_eV_per_atom": -0.432, "energy_above_hull_meV_per_atom": 2, "cohesive_energy_eV_per_atom": 6.74, "band_gap_eV": 0.0, "states_at_fermi_level_per_eV_per_atom": 0.66, "unenhanced_sommerfeld_coefficient_mJ_per_K2_per_mol_of_atoms": 1.57, "density_g_per_cm3": 16.28, "volume_Å3_per_atom": 13.68, "magnetic_order": "none", "formation_energy_with_spin_orbit_eV_per_atom": -0.435, "band_gap_with_spin_orbit_eV": 0.0, "states_at_fermi_level_with_spin_orbit_per_eV_per_atom": 0.67, "dimensions_of_bonding": 3, "is_polar": false, "nearest_neighbours_Å": {"Ru–Ir": 2.68, "V–Ir": 2.68}, "neighbours": {"V": "8 Ir at 2.68 Å and 4 Ru at 2.69 Å [cuboctahedron]", "Ru": "8 Ir at 2.68 Å and 4 V at 2.69 Å [cuboctahedron]", "Ir": "4 V at 2.68 Å, 4 Ru at 2.68 Å and 4 Ir at 2.69 Å [cuboctahedron]"}, "shortest_distances_of_other_pairs_Å": {"V–V": 3.79, "Ru–Ru": 3.79}, "lowest_mixture_of_other_formulas": [{"formula": "VIr3", "space_group": "P6_3/mmc", "share_of_atoms": 0.667, "formation_energy_eV_per_atom": -0.554, "structure_is_from": "the Materials Project"}, {"formula": "V3Ru5", "space_group": "Pbam", "share_of_atoms": 0.222, "formation_energy_eV_per_atom": -0.29, "structure_is_by_analogy": true}, {"formula": "Ru", "share_of_atoms": 0.111}], "energy_above_that_mixture_meV_per_atom": 2}, "notes_on_the_results": {"notes": ["The VIr₃ in the mixture lies 19 meV per atom below a measured form, which is in space group Pm-3m (COD 1538096).", "Another structure of this formula, one from OQMD in space group Amm2, lies 5 meV per atom below the crystal, which counts as a tie, and has nearly the same volume.", "No lower state came from starting with parallel or opposed spins."]}, "run_times": {"relaxation_and_ground_state": ["The learned potential PET-OMat, first guess at the structure, which DFT may not use (4 atoms): 11 s on 4 vCPUs (AMD EPYC).", "r²SCAN single point, 11 runs: from 6 s (4 atoms, 588 k-points, light settings) to 22 s (8 atoms, 320 k-points, spin-polarised, light settings) on 4 vCPUs (AMD EPYC), summing to 1.9 min.", "r²SCAN relaxation (4 atoms, 686 k-points, 6 steps): 11 s on 4 vCPUs (AMD EPYC).", "r²SCAN relaxation (4 atoms, 3,920 k-points, 4 steps): 9 s on 16 vCPUs (AMD EPYC).", "r²SCAN single point with band energies (4 atoms, 864 k-points, bands at 322 k-points): 10 s on 4 vCPUs (AMD EPYC).", "r²SCAN single point with density of states (4 atoms, 2,662 k-points): 14 s on 4 vCPUs (AMD EPYC).", "r²SCAN+SOC single point with density of states (4 atoms, 2,662 k-points): 15 s on 16 vCPUs (AMD EPYC).", "Together these used 17 vCPU-minutes."]}}